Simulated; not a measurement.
{"formula": "BaFe8As4", "space_group": "I4/m", "property": "relaxed structure and formation energy", "method": {"name": "r²SCAN", "program": "dft", "known_error": "On magnetic metals in our tests, it missed measured formation enthalpies by 0.08 eV per atom and volumes by 2% on average. Its competing phases and elements may have used any of our builds. Put on one zero, their energies agreed within 0.13 meV per atom in nine of ten, but about one magnetic run in fifty ended in another state."}, "notes": ["A learned potential took the relaxation's first steps, and DFT finished it. No distortion of lower symmetry was looked for, except any that an order of spins or orbitals brings, so the crystal may be unstable against one.", "The hull is built from a list of measured and predicted phases of these elements, in the same method. Most of those were relaxed by a learned potential and then loosely by DFT, which in a few left the potential's cell as it was.", "In our tests the cohesive energies of 22 transition metals missed by 0.4 eV per atom on average, and a compound carries its elements' errors in proportion.", "The states at the Fermi level are averaged over about 0.1 eV.", "A label such as Fe1 counts that element's sites, in the structure's order.", "The formation energy is relative to bcc Ba, ferromagnetic bcc Fe and black As (not its usual form).", "Our list of phases has no other structure of this formula, so none was compared.", "r²SCAN puts the magnetic metals Cr, Fe and Co too low in energy beside many of their compounds, so one that has been made can seem unstable, most of all where that element is among its competing phases. In our tests, the formation energies of CoSb, Co₂P, Zr₂Co, HfCo₂, FeGe, FeSi and Cr₃Si lay about 0.1 to 0.2 eV per atom above measured ones, but those of Pt's alloys with Cr or Fe (CrPt₃, FePt, FePt₃ and Fe₃Pt) lay about as far below.", "r²SCAN can give a metal moments that are too large, or that the real one lacks, and can choose the wrong order."], "caution": "Some of these results are doubtful; see the notes after them.", "structure": {"cell": {"a": 10.522, "c": 3.838}, "sites": [["Ba", "2a", 0, 0, 0], ["Fe", "8h", 0.0217, 0.3766, 0], ["Fe", "8h", 0.2081, 0.6614, 0], ["As", "8h", 0.2502, 0.4232, 0]], "relaxed_in": "r²SCAN", "before_relaxation": {"source": "a calculated one from the Open Quantum Materials Database", "space_group": "I4/m", "cell": {"a": 10.314, "c": 3.782}, "sites": [["Ba", "2a", 0, 0, 0], ["Fe", "8h", 0.02, 0.3772, 0], ["Fe", "8h", 0.2117, 0.67, 0], ["As", "8h", 0.246, 0.431, 0]]}}, "values": {"formation_energy_eV_per_atom": -0.266, "energy_above_hull_meV_per_atom": 35, "cohesive_energy_eV_per_atom": 4.18, "band_gap_eV": 0.0, "states_at_fermi_level_per_eV_per_atom": 0.44, "unenhanced_sommerfeld_coefficient_mJ_per_K2_per_mol_of_atoms": 1.03, "density_g_per_cm3": 6.91, "volume_Å3_per_atom": 16.34, "magnetic_order": "antiferromagnetic", "kind_of_order_is_decided_in_this_method": true, "net_moment_μB_per_formula_unit": 0.0, "dimensions_of_bonding": 3, "is_polar": false, "nearest_neighbours_Å": {"Fe–As": 2.45, "Fe–Fe": 2.45, "Ba–As": 3.35}, "neighbours": {"Ba": "8 As at 3.35 Å [BaAs₈ cube]", "Fe1": "8 Fe at 2.45 to 2.68 Å and 3 As (1 at 2.45 and 2 at 2.56 Å)", "Fe2": "4 As (1 at 2.45, 2 at 2.54 and 1 at 2.55 Å) and 5 Fe (1 at 2.45, 2 at 2.58 and 2 at 2.82 Å) [FeAs₄ tetrahedron, angles 98 to 117°]", "As": "7 Fe at 2.45 to 2.56 Å and 2 Ba at 3.35 Å"}, "shortest_distances_of_other_pairs_Å": {"Ba–Ba": 3.84, "Ba–Fe": 3.97}, "lowest_mixture_of_other_formulas": [{"formula": "BaFe2As2", "space_group": "I4/mmm", "share_of_atoms": 0.385, "formation_energy_eV_per_atom": -0.684, "structure_is_from": "the Materials Project"}, {"formula": "Fe14As", "space_group": "P-1", "share_of_atoms": 0.355, "formation_energy_eV_per_atom": -0.029, "structure_is_from": "our own calculations"}, {"formula": "FeAs", "space_group": "Pnma", "share_of_atoms": 0.26, "formation_energy_eV_per_atom": -0.105, "structure_is_from": "the Materials Project"}], "energy_above_that_mixture_meV_per_atom": 35}, "notes_on_the_results": {"notes": ["Through its 8 As, Ba shares faces with 2 Ba, edges with 16 Fe, and corners with 24 Fe. Through its 3 As, Fe1 shares edges with 1 Ba and 3 Fe, and corners with 4 Ba and 12 Fe (Fe–As–Fe 65 to 127°). Through its 4 As, Fe2 shares edges with 3 Ba and 5 Fe, and corners with 2 Ba and 14 Fe (Fe–As–Fe 92 to 168°).", "In its magnetic order, a distortion strains the crystal by up to 1.4% and shifts atoms by up to 0.06 Å, which is averaged out in the structure that is given."]}, "run_times": {"relaxation_and_ground_state": ["The learned potential PET-OMat, first guess at the structure, which DFT may not use (13 atoms): 11 s on 4 vCPUs (AMD EPYC).", "r²SCAN single point, 4 runs (13 atoms): from 12 s (160 k-points, light settings) to 18 s (160 k-points, spin-polarised, light settings) on 4 vCPUs (AMD EPYC), summing to 61 s.", "r²SCAN single point, 15 runs (spin-polarised): from 9 s (13 atoms, 192 k-points, light settings) to 76 s (26 atoms, 324 k-points) on 16 vCPUs, summing to 5.2 min.", "r²SCAN relaxation, 4 runs (spin-polarised): from 18 s (13 atoms, 180 k-points, 6 steps) to 94 s (52 atoms, 54 k-points, 6 steps) on 16 vCPUs (AMD EPYC), summing to 2.9 min.", "r²SCAN single point with band energies (26 atoms, 324 k-points, bands at 168 k-points, spin-polarised): 2.4 min on 16 vCPUs (AMD EPYC).", "Together these used 2.9 vCPU-hours."]}}